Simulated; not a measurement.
{"formula": "CdSe", "space_group": "P6_3mc", "property": "the optical frequencies, with the atoms that move in each", "method": {"name": "lattice dynamics at Γ, starting from the crystal as relaxed in HSE06", "program": "our DFT code", "run_in": "HSE06", "as_run": ["Our DFT code calculated the vibrations at Γ by perturbation theory in HSE06, for the relaxed crystal."], "in_general": "The harmonic frequencies at the zone centre of the primitive cell are calculated in the ground state's own method and magnetic order, for a metal or an insulator. They leave out the longitudinal shift, anharmonicity and the rest of the zone, so they can't show that a crystal is stable. Against 15 or more crystals' measurements, r²SCAN's and HSE06's highest frequency was typically 2 or 3% off, more if soft. Our DFT code gives the force constants, or VASP the forces on displaced atoms, from which our own scripts take them. The scripts impose the crystal's symmetry and the acoustic sum rule, and find the modes."}, "notes": ["Our DFT code calculated the vibrations at Γ by perturbation theory in HSE06, for the relaxed crystal."], "values": {"lowest_optical_vibration_at_Γ_in_cm⁻¹": 37, "highest_vibration_at_Γ_without_the_longitudinal_shift_in_cm⁻¹": 183}, "structure": {"cell": {"a": 4.349, "c": 7.085}, "sites": [["Cd", "2b", "1/3", "2/3", 0], ["Se", "2b", "1/3", "2/3", 0.3761]], "relaxed_in": "HSE06", "starting_structure": "a measured one from the Crystallography Open Database"}, "notes_on_the_results": {"notes": ["Optical vibrations at Γ in cm⁻¹, each with the element that has the largest share of its kinetic energy: 37 (×2, 66% Cd), 123 (88% Cd), 160 (59% Se), 164 (×2, 59% Se), 167 (×2, 66% Se), 183 (88% Se). In a polar crystal these are the transverse frequencies.", "Each element's frequency in cm⁻¹, if one of its atoms moved in every primitive cell, all in step, with the other atoms held, as a root mean square over sites and directions: Cd 109 and Se 139. The root mean square of all the frequencies at Γ, with the three acoustic ones as zero, is 125 cm⁻¹."]}, "run_times": {"this_calculation": ["Our DFT code, HSE06 DFPT Γ-point phonons with their ground state (4 atoms, 245 k-points): 3.6 min on 32 vCPUs (Intel Xeon)."]}}